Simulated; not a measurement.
{"layers_of": "CHC", "formula": "C2H", "series": "Only the coverage changes.", "face": "NiSi₂(111)", "about": "Part of a network of reactions for the thermal atomic layer deposition of NiSi2 on itself. The slab was cut from the crystal at rev-vdW-DF2's lattice (a = 5.437 Å), and is 10.9 Å thick, with its lowest 50% of atoms held and Si outermost. In rev-vdW-DF2 it had the lowest surface energy of 18 endings of 9 low-index faces that aren't polar, each in its smallest cell, at chemical potentials midway between those of the film's equilibria with its two neighbouring solids. In rev-vdW-DF2's tests of this slab with Cl, CO and an adatom, a finer k-mesh than the energies' moved an energy of adsorption by up to 0.02 eV (2.5%), a wider cell (where the site was the same) by 0.009 eV (1.1%), and more held layers by 0.01 eV (1.2%), where the percentages are of those energies' mean size.", "method": "Plane-wave PAW DFT in our DFT code. rev-vdW-DF2 made the structures and vibrations, from starts that learned potentials proposed, and r²SCAN+rVV10, optB88-vdW and RPBE are single points on those structures. optB88-vdW is close kin to rev-vdW-DF2, so their agreement shows little. RPBE has no dispersion, so it binds large fragments too weakly, to the slab and to each other. A star marks what is adsorbed. Energies are electronic, with no zero-point energy unless they say so. PET-MAD ran with D3 dispersion. The slab is Ni36Si72, with its lowest 54 atoms held, in a cell of 1.15 nm² by 30 Å, with a dipole correction. Its k-mesh is 2×2 shifted for structures and 3×3 shifted for energies, which are extrapolated from a Gaussian smearing of 0.2 eV. Each energy had a search for lower electronic states. rev-vdW-DF2's also tested for a magnet, and the other methods have spin only where it found one. Each layer is the lowest that was found with every copy whole and touching the slab, and with no atom of the slab over about 1.8 Å from its site. It has to repeat with the cell, so an order that doesn't fit is missed. Copies may not come within bonding distance, of about 1.25 single bonds, except by metal, Si or B atoms, or as bare P. Nothing here tests a layer against breaking up, or against a compound of the film.", "known_errors": ["Against 9 binding energies of H, O and small molecules on Ru, Rh and Ir, derived from measurements, the mean absolute error was 0.33 eV (29% of the mean size) in rev-vdW-DF2, 0.49 (43%) in r²SCAN+rVV10, 0.33 (29%) in optB88-vdW and 0.29 (25%) in RPBE. In rev-vdW-DF2, all of them were too strong. RPBE's error is mostly that of NH₃ and two alkanes, which it binds too weakly or not at all. In rev-vdW-DF2, 7 differences between them of over 0.2 eV (0.61 on average) were 25% off, and 100% had the right sign. So rev-vdW-DF2 missed our pass mark (0.2 eV and 25%, with differences under 50% off and 85% right in sign). Trends between faces are barely tested. No measured case had a halogen, a precursor or a large ligand, or was on Mo or a compound.", "Against the 7 densest layers seen in vacuum on Ru and Rh, the mean absolute error was 0.10 of a layer (17% of the mean size) in rev-vdW-DF2, 0.14 (23%) in r²SCAN+rVV10, 0.10 (17%) in optB88-vdW and 0.08 (14%) in RPBE. Ours end where one more molecule binds by under 30 kT, partly at assumed temperatures, and Cl's and Br's were 56% and 31% too dense in rev-vdW-DF2, though slow sticking may limit the measured ones. Against 2 measured falls of binding with coverage on Ru, the mean absolute error was 0.18 eV (41% of the mean size) in rev-vdW-DF2, 0.15 (34%) in r²SCAN+rVV10, 0.18 (40%) in optB88-vdW and 0.07 (16%) in RPBE. So rev-vdW-DF2 met our pass mark (20% in the layers, and 0.2 eV and 50% in the falls). No measured case was of a large ligand, or on Mo or a compound.", "For 42 random fragments and faces, a search twice as long from another seed differed by 0.010 eV a copy on average over 216 counts (4% of their mean change with coverage), and 0.24 at worst, where no atom of the slab had moved by over 0.8 Å. Where one had, it was 0.037 eV a copy on average over 69 counts (11% of their mean change with coverage), and 0.23 at worst.", "In 54 random cases with no spin in the narrower cells, VASP's r²SCAN+rVV10 gave the changes in a copy's mean energy with coverage within 0.011 eV of this program's on average (2.4% of their mean size), and 0.05 eV at worst."], "search": "At each count the learned potential PET-MAD began 64 to 128 relaxations, of ordered and random arrangements and of changes to the lowest. Another learned potential also ranked the lowest, with short anneals. DFT relaxed up to 4 of each count, and a lower one may exist.", "reaction": "2 CH4(g) → CHC* + 3.5 H2(g)", "how_to_read": "A further copy's energy is the mean for those added since the row before. Structures have z from the clean slab's highest atom. Distances between copies leave out H. Only the last listed copy vibrates, with everything else still, and it needn't be a typical one.", "clean_face_in_rev-vdW-DF2": {"sides_Å": [[11.53, 0.0], [-5.77, 9.99]], "repeats_of_its_smallest_cell": 9, "work_function_eV": 4.74, "highest_atoms_Å": "Si 0.06 2.19 -1.44; Si -1.87 5.52 -1.44; Si -3.79 8.85 -1.44; Si 3.90 2.19 -1.44; Si 1.98 5.52 -1.44; Si 0.06 8.85 -1.44; Si 7.75 2.19 -1.44; Si 5.82 5.52 -1.44; Si 3.90 8.85 -1.44; Ni 1.98 1.08 -0.72; Ni 0.06 4.41 -0.73; Ni -1.87 7.74 -0.72; Ni 5.82 1.08 -0.72; Ni 3.90 4.41 -0.72; Ni 1.98 7.74 -0.72; Ni 9.67 1.08 -0.72; Ni 7.75 4.41 -0.72; Ni 5.82 7.74 -0.72; Si 5.82 9.96 0.00; Si 9.67 3.30 0.00; Si 7.75 6.63 0.00; Si -1.87 9.96 0.00; Si 1.98 3.30 0.00; Si 0.06 6.63 0.00; Si 1.98 9.96 0.00; Si 5.82 3.30 0.00; Si 3.90 6.63 0.00"}, "layers": [{"copies": 1, "per_nm²": 0.9, "each_further_copy_eV": {"rev-vdW-DF2": 3.74, "r²SCAN+rVV10": 4.08, "optB88-vdW": 3.68, "RPBE": 4.26, "range": "0.58 eV, 15% of their mean size (0.40 eV without RPBE)", "signs": "agree"}, "in_rev-vdW-DF2": {"copies_by_their_bonds": {"C to 1 Ni and 1 Si; C to 1 Si": 1}, "bonds_to_the_slab_Å": {"C–Ni": "2.02", "C–Si": "1.84 to 1.90"}, "mean_bader_charge_e": -1.5, "work_function_eV": 4.66, "largest_move_of_a_slab_atom_Å": 0.18, "the_last_copy's_wavenumbers_cm-1": "186 315 365 463 560 686 1022 1466 3037", "structure_Å": "C 5.02 7.83 1.02; C 5.22 9.00 1.63; H 4.85 9.36 2.60"}}, {"copies": 3, "per_nm²": 2.6, "mean_of_all_copies_eV": {"rev-vdW-DF2": 3.56, "r²SCAN+rVV10": 3.89, "optB88-vdW": 3.51, "RPBE": 4.2}, "in_rev-vdW-DF2": {"copies_by_their_bonds": {"C to 1 Ni and 1 Si; C to 1 Ni and 2 Si": 2, "C to 1 Ni and 2 Si; C to 1 Si": 1}, "bonds_to_the_slab_Å": {"C–Ni": "2.00 to 2.12", "C–Si": "1.84 to 2.25"}, "to_the_nearest_other_copy_Å": "3.18 to 3.29", "mean_bader_charge_e": -1.96, "work_function_eV": 4.37, "largest_move_of_a_slab_atom_Å": 0.93, "the_last_copy_is_bonded": "C to 1 Ni and 2 Si; C to 1 Si", "the_last_copy's_wavenumbers_cm-1": "216 317 415 506 638 715 1043 1424 3050", "structure_Å": "C 1.51 8.15 1.05; C 2.45 7.09 1.14; H 2.07 6.14 1.57; C 10.41 2.32 0.25; C 10.55 1.15 1.02; H 10.12 1.02 2.01; C -0.45 5.51 1.18; C -1.38 4.98 1.99; H -1.85 5.43 2.87"}}, {"copies": 4, "per_nm²": 3.5, "mean_of_all_copies_eV": {"rev-vdW-DF2": 3.54, "r²SCAN+rVV10": 3.89, "optB88-vdW": 3.47, "RPBE": 4.2}, "in_rev-vdW-DF2": {"copies_by_their_bonds": {"C to 1 Ni and 1 Si; C to 1 Ni and 2 Si": 3, "C to 1 Ni and 2 Si; C to 1 Si": 1}, "bonds_to_the_slab_Å": {"C–Ni": "1.97 to 2.19", "C–Si": "1.84 to 2.26"}, "to_the_nearest_other_copy_Å": "2.90 to 3.28", "mean_bader_charge_e": -2.03, "work_function_eV": 4.37, "largest_move_of_a_slab_atom_Å": 0.93, "the_last_copy_is_bonded": "C to 1 Ni and 2 Si; C to 1 Si", "the_last_copy's_wavenumbers_cm-1": "216 320 407 495 629 709 1036 1431 3049", "structure_Å": "C 6.01 7.14 1.08; C 5.73 8.50 1.35; H 4.75 8.71 1.82; C 1.61 8.01 1.07; C 2.58 6.96 1.09; H 2.16 5.99 1.45; C 10.45 2.34 0.05; C 10.60 1.25 0.94; H 10.14 1.25 1.93; C -0.45 5.46 1.20; C -1.38 4.85 1.96; H -1.87 5.22 2.86"}}, {"copies": 7, "per_nm²": 6.1, "mean_of_all_copies_eV": {"rev-vdW-DF2": 3.49, "r²SCAN+rVV10": 3.83, "optB88-vdW": 3.41, "RPBE": 4.16}, "in_rev-vdW-DF2": {"copies_by_their_bonds": {"C to 1 Ni and 1 Si; C to 1 Ni and 2 Si": 4, "C to 1 Ni and 1 Si; C to 1 Si": 2, "C to 1 Ni and 2 Si; C to 1 Si": 1}, "bonds_to_the_slab_Å": {"C–Ni": "1.98 to 2.15", "C–Si": "1.79 to 2.25"}, "to_the_nearest_other_copy_Å": "2.90 to 3.23", "mean_bader_charge_e": -2.01, "work_function_eV": 4.13, "largest_move_of_a_slab_atom_Å": 1.33, "the_last_copy_is_bonded": "C to 1 Ni and 1 Si; C to 1 Si", "the_last_copy's_wavenumbers_cm-1": "201 297 333 548 598 693 1059 1450 3021", "structure_Å": "C 5.86 7.08 1.15; C 5.58 8.46 1.31; H 4.57 8.70 1.69; C 2.72 1.22 1.11; C 2.52 2.46 1.64; H 2.98 2.85 2.57; C 1.66 8.05 1.13; C 2.57 6.94 1.10; H 2.11 6.01 1.48; C -1.55 8.34 1.27; C -2.89 7.86 1.14; H -3.62 8.65 1.37; C 10.43 2.35 0.07; C 10.57 1.25 0.94; H 10.10 1.24 1.94; C -0.40 5.49 1.22; C -1.36 4.90 1.97; H -1.83 5.27 2.89; C 5.67 1.34 1.48; C 5.98 2.60 1.85; H 5.92 3.01 2.86"}}, {"copies": 9, "per_nm²": 7.8, "mean_of_all_copies_eV": {"rev-vdW-DF2": 3.57, "r²SCAN+rVV10": 3.9, "optB88-vdW": 3.49, "RPBE": 4.28}, "in_rev-vdW-DF2": {"copies_by_their_bonds": {"C to 1 Ni and 1 Si; C to 1 Ni and 2 Si": 5, "C to 1 Ni and 1 Si; C to 1 Ni and 3 Si": 1, "C to 1 Si": 1, "C to 1 Ni and 1 Si; C to 2 Ni and 2 Si": 1, "C to 1 Ni and 1 Si; C to 1 Si": 1}, "bonds_to_the_slab_Å": {"C–Ni": "1.92 to 2.27", "C–Si": "1.80 to 2.11"}, "to_the_nearest_other_copy_Å": "2.67 to 3.18", "mean_bader_charge_e": -2.07, "work_function_eV": 3.95, "largest_move_of_a_slab_atom_Å": 1.33, "the_last_copy_is_bonded": "C to 1 Ni and 1 Si; C to 1 Si", "the_last_copy's_wavenumbers_cm-1": "270 383 404 587 599 726 1122 1486 2933", "structure_Å": "C -3.01 9.12 0.38; C -2.93 7.81 1.04; H -2.26 7.72 1.91; C 2.14 1.43 1.59; C 1.59 2.69 1.83; H 0.55 2.66 2.20; C 3.45 5.04 1.20; C 4.39 3.98 1.30; H 3.96 3.04 1.68; C 7.44 4.85 1.36; C 8.82 4.62 1.13; H 9.44 5.53 1.23; C 6.40 1.80 1.17; C 5.36 0.83 1.38; H 5.70 -0.17 1.72; C -0.04 6.78 1.91; C -0.10 6.77 3.13; H -0.14 6.75 4.20; C 11.43 1.23 0.04; C 10.49 1.80 0.96; H 10.28 1.37 1.95; C 5.53 7.39 1.47; C 5.56 8.79 1.34; H 4.60 9.31 1.46; C 2.54 8.06 1.09; C 2.34 9.26 1.67; H 2.66 9.48 2.70"}}, {"copies": 10, "per_nm²": 8.7, "mean_of_all_copies_eV": {"rev-vdW-DF2": 3.63, "r²SCAN+rVV10": 3.95, "optB88-vdW": 3.56, "RPBE": 4.37}, "in_rev-vdW-DF2": {"copies_by_their_bonds": {"C to 1 Ni and 1 Si; C to 1 Ni and 2 Si": 5, "C to 1 Ni and 1 Si; C to 2 Ni and 2 Si": 2, "C to 1 Ni and 1 Si; C to 1 Ni and 3 Si": 1, "C to 1 Si": 1, "C to 1 Ni and 1 Si; C to 1 Si": 1}, "bonds_to_the_slab_Å": {"C–Ni": "1.94 to 2.26", "C–Si": "1.79 to 2.11"}, "to_the_nearest_other_copy_Å": "2.62 to 3.11", "mean_bader_charge_e": -2.11, "work_function_eV": 3.82, "largest_move_of_a_slab_atom_Å": 1.61, "the_last_copy_is_bonded": "C to 1 Ni and 1 Si; C to 2 Ni and 2 Si", "the_last_copy's_wavenumbers_cm-1": "354 391 476 710 751 832 1145 1251 3025", "structure_Å": "C -2.97 9.19 0.30; C -2.87 7.88 1.00; H -2.27 7.86 1.91; C 2.25 1.34 1.72; C 1.75 2.57 2.10; H 0.70 2.60 2.45; C 3.78 4.99 1.40; C 4.68 3.90 1.28; H 4.29 2.96 1.69; C 7.63 4.89 1.37; C 8.98 4.66 1.06; H 9.62 5.56 1.10; C 6.59 1.77 1.15; C 5.48 0.87 1.32; H 5.76 -0.13 1.66; C -0.12 7.76 2.17; C -0.17 7.78 3.39; H -0.19 7.81 4.46; C 11.55 1.24 0.08; C 10.57 1.81 0.96; H 10.34 1.38 1.95; C 5.70 7.41 1.58; C 5.69 8.80 1.43; H 4.72 9.30 1.56; C 2.74 7.99 1.06; C 2.52 9.18 1.65; H 2.84 9.43 2.68; C 0.77 6.06 -0.02; C 0.67 5.11 1.03; H -0.08 5.24 1.81"}}, {"copies": 11, "per_nm²": 9.5, "mean_of_all_copies_eV": {"rev-vdW-DF2": 3.78, "r²SCAN+rVV10": 4.1, "optB88-vdW": 3.68, "RPBE": 4.41}, "in_rev-vdW-DF2": {"copies_by_their_bonds": {"C to 1 Si": 5, "C to 1 Ni and 1 Si; C to 1 Ni and 2 Si": 2, "C to 1 Ni and 2 Si; C to 1 Si": 1, "C to 1 Ni and 1 Si; C to 2 Ni and 2 Si": 1, "C to 1 Ni and 1 Si; C to 1 Si": 1, "C to 1 Si (×2)": 1}, "bonds_to_the_slab_Å": {"C–Ni": "1.94 to 2.25", "C–Si": "1.81 to 2.28"}, "to_the_nearest_other_copy_Å": "2.75 to 3.16", "mean_bader_charge_e": -1.28, "work_function_eV": 3.54, "largest_move_of_a_slab_atom_Å": 1.34, "the_last_copy_is_bonded": "C to 1 Si (×2)", "the_last_copy's_wavenumbers_cm-1": "180 279 312 388 459 658 820 1739 3161", "structure_Å": "C 3.56 6.60 1.91; C 3.23 6.49 3.08; H 2.98 6.36 4.12; C 1.27 2.33 0.21; C 1.04 1.15 0.93; H 1.55 0.99 1.90; C 6.16 4.95 2.05; C 6.61 5.46 3.06; H 6.98 5.94 3.94; C -2.52 6.94 1.04; C -1.67 6.66 2.03; H -1.87 6.15 2.97; C 3.91 -0.06 1.83; C 3.93 -0.19 3.05; H 3.95 -0.28 4.11; C 1.21 9.53 0.34; C 0.91 8.49 1.20; H 1.50 8.35 2.12; C -1.76 3.38 1.83; C -1.46 3.29 3.01; H -1.20 3.19 4.05; C 3.10 3.20 2.46; C 3.64 3.01 3.53; H 4.15 2.84 4.46; C 6.26 2.23 0.81; C 7.18 1.93 1.76; H 7.39 2.59 2.60; C 0.76 5.92 0.23; C 1.06 4.94 1.16; H 0.50 4.90 2.11; C 9.53 -0.16 2.05; C 10.65 -0.75 2.13; H 11.25 -1.39 2.78"}}, {"copies": 13, "per_nm²": 11.3, "mean_of_all_copies_eV": {"rev-vdW-DF2": 3.9, "r²SCAN+rVV10": 4.26, "optB88-vdW": 3.76, "RPBE": 4.52}, "in_rev-vdW-DF2": {"copies_by_their_bonds": {"C to 1 Si": 8, "C to 1 Ni and 1 Si; C to 1 Ni and 2 Si": 4, "C to 1 Ni and 1 Si; C to 2 Ni and 2 Si": 1}, "bonds_to_the_slab_Å": {"C–Ni": "1.92 to 2.20", "C–Si": "1.81 to 2.01"}, "to_the_nearest_other_copy_Å": "2.77 to 3.11", "mean_bader_charge_e": -1.28, "work_function_eV": 3.48, "largest_move_of_a_slab_atom_Å": 1.55, "the_last_copy_is_bonded": "C to 1 Ni and 1 Si; C to 1 Ni and 2 Si", "the_last_copy's_wavenumbers_cm-1": "380 404 516 590 676 930 1157 1222 2981", "structure_Å": "C 7.74 0.01 1.86; C 7.67 0.04 3.07; H 7.63 0.06 4.14; C 4.51 1.02 0.19; C 5.46 1.82 0.87; H 5.86 1.46 1.82; C 2.82 7.09 2.78; C 2.50 6.98 3.95; H 2.23 6.92 4.99; C -1.36 9.17 2.56; C -0.93 8.93 3.67; H -0.53 8.69 4.64; C -0.26 5.94 1.68; C -0.45 5.25 2.67; H -0.60 4.70 3.58; C 1.90 4.40 0.04; C 2.80 4.98 0.96; H 2.98 4.45 1.91; C 10.63 2.45 0.98; C 10.52 1.16 1.53; H 9.64 0.94 2.14; C -3.54 6.66 2.21; C -3.47 6.84 3.41; H -3.40 7.04 4.46; C 1.98 0.35 1.29; C 2.06 1.75 1.25; H 3.05 2.22 1.31; C -5.76 9.14 3.25; C -5.99 8.90 4.42; H -6.19 8.66 5.44; C 5.51 4.37 2.22; C 5.28 4.76 3.35; H 5.07 5.16 4.32; C 8.59 3.34 2.82; C 8.29 3.25 4.00; H 7.98 3.17 5.02; C 6.05 6.73 -0.05; C 5.09 7.18 0.90; H 5.47 7.30 1.92"}}, {"copies": 15, "per_nm²": 13.0, "mean_of_all_copies_eV": {"rev-vdW-DF2": 3.9, "r²SCAN+rVV10": 4.25, "optB88-vdW": 3.79, "RPBE": 4.57}, "in_rev-vdW-DF2": {"copies_by_their_bonds": {"C to 1 Si": 8, "C to 1 Ni and 1 Si; C to 1 Ni and 2 Si": 4, "C to 1 Ni and 1 Si; C to 2 Ni and 2 Si": 3}, "bonds_to_the_slab_Å": {"C–Ni": "1.91 to 2.21", "C–Si": "1.81 to 1.98"}, "to_the_nearest_other_copy_Å": "2.75 to 3.04", "mean_bader_charge_e": -1.39, "work_function_eV": 3.42, "largest_move_of_a_slab_atom_Å": 1.63, "the_last_copy_is_bonded": "C to 1 Ni and 1 Si; C to 2 Ni and 2 Si", "the_last_copy's_wavenumbers_cm-1": "334 377 495 640 719 838 1209 1289 2907", "structure_Å": "C 4.55 0.97 0.06; C 5.41 1.77 0.82; H 5.82 1.34 1.74; C 7.73 0.15 1.83; C 7.53 0.30 3.02; H 7.34 0.41 4.07; C 3.27 7.31 2.73; C 3.46 7.52 3.92; H 3.62 7.74 4.95; C -1.53 9.71 2.76; C -1.47 10.07 3.92; H -1.40 10.37 4.94; C 0.25 7.38 2.36; C 0.20 7.08 3.54; H 0.19 6.86 4.59; C 1.87 4.39 0.05; C 2.69 4.99 1.03; H 2.79 4.48 1.99; C 10.78 2.10 1.10; C 10.64 0.80 1.57; H 9.78 0.55 2.20; C 6.08 6.41 -0.21; C 5.21 6.87 0.83; H 5.64 6.95 1.85; C -3.47 6.93 2.07; C -3.12 6.73 3.22; H -2.83 6.58 4.24; C 2.06 0.33 1.18; C 2.16 1.73 1.22; H 3.14 2.19 1.33; C 6.25 9.04 3.30; C 6.32 9.05 4.51; H 6.40 9.02 5.58; C -2.32 3.50 3.21; C -2.53 3.43 4.40; H -2.72 3.37 5.46; C 4.86 3.89 2.69; C 4.68 4.06 3.88; H 4.50 4.23 4.92; C 8.14 3.42 0.35; C 7.06 4.07 0.99; H 7.30 4.62 1.91; C -0.80 6.02 0.12; C -0.84 4.96 1.06; H -0.11 5.09 1.89"}}, {"copies": 16, "per_nm²": 13.9, "mean_of_all_copies_eV": {"rev-vdW-DF2": 3.97, "r²SCAN+rVV10": 4.31, "optB88-vdW": 3.87, "RPBE": 4.62}, "in_rev-vdW-DF2": {"copies_by_their_bonds": {"C to 1 Si": 8, "C to 1 Ni and 1 Si; C to 2 Ni and 2 Si": 5, "C to 1 Ni and 1 Si; C to 1 Ni and 2 Si": 1, "C to 1 Ni and 2 Si; C to 2 Ni and 2 Si": 1, "C to 1 Ni and 2 Si (×2)": 1}, "bonds_to_the_slab_Å": {"C–Ni": "1.95 to 2.35", "C–Si": "1.82 to 2.19"}, "to_the_nearest_other_copy_Å": "2.68 to 2.92", "mean_bader_charge_e": -1.44, "work_function_eV": 3.19, "largest_move_of_a_slab_atom_Å": 1.62, "the_last_copy_is_bonded": "C to 1 Si", "the_last_copy's_wavenumbers_cm-1": "106 116 250 332 432 618 648 2031 3369", "structure_Å": "C 4.10 1.06 0.21; C 5.03 1.71 1.08; H 5.27 1.16 2.01; C 1.87 4.28 0.25; C 2.59 5.03 1.18; H 2.81 4.57 2.15; C 10.85 1.95 1.17; C 10.64 0.56 1.26; H 9.97 0.06 1.97; C 3.02 0.28 2.90; C 3.21 0.28 4.10; H 3.38 0.33 5.16; C -3.69 7.46 0.02; C -2.81 8.16 0.99; H -2.89 7.71 2.00; C 4.82 3.91 2.99; C 4.63 4.11 4.18; H 4.43 4.32 5.21; C -0.98 5.88 0.21; C -0.90 4.80 1.12; H -0.27 5.03 2.00; C 7.11 6.45 2.58; C 7.04 6.80 3.74; H 6.98 7.12 4.76; C 5.24 6.03 0.33; C 4.65 7.18 0.93; H 5.16 7.60 1.80; C 1.07 9.48 0.00; C 0.80 8.51 1.00; H 1.23 8.70 2.00; C 9.37 3.54 3.41; C 9.09 3.80 4.57; H 8.82 4.02 5.58; C 7.76 0.75 2.44; C 7.71 0.73 3.65; H 7.67 0.72 4.72; C -0.81 7.15 2.92; C -0.83 6.93 4.12; H -0.84 6.72 5.17; C 8.05 2.95 0.79; C 7.05 3.91 1.22; H 7.36 4.33 2.20; C 2.71 7.28 2.98; C 2.77 7.44 4.18; H 2.80 7.60 5.24; C 1.34 2.82 2.67; C 1.19 3.10 3.85; H 1.08 3.32 4.89"}}], "denser_layers": "With 17 copies PET-MAD's relaxations left no such layer: two copies came within bonding distance (31 starts); one of the slab's atoms left its site (1 start). DFT didn't try that count. So the last row is where the search ended, and a real layer may saturate before or after it.", "unevenness": "In rev-vdW-DF2 these counts lie above patches of a thinner and a denser layer: 3 (0.21 eV a cell), 4 (0.20 eV a cell), 11 (0.79 eV a cell), 13 (0.98 eV a cell). Either the copies gather into islands, or the denser layer rebuilds the face, or the cell or the search missed a lower arrangement.", "lower_structures": ["In rev-vdW-DF2, with 13 in the cell, a start in which one of the slab's atoms left its site ended 0.49 eV a cell lower, so that layer is at best metastable.", "In rev-vdW-DF2, with 16 in the cell, a start in which one of the slab's atoms left its site ended 2.13 eV a cell lower, so that layer is at best metastable."], "doubts": ["Some of these results are doubtful; see the notes after them."], "notes_on_the_results": {"doubts": ["With 3, 4, 7, 9, 10, 11, 13, 15, 16 in the cell, atoms of the slab move by up to 1.6 Å, which the listed structures don't show. So those energies include a lifting of atoms or a rebuilding of the face, which wasn't searched for itself. They can lie several eV a cell above the lowest, so no further copy's energy is listed between such a row and the next."]}, "run_times": ["a search for a fragment's layers with the learned potential PET-MAD (162 atoms): 9,503 s on 16 vCPUs (AMD EPYC).", "anneals by molecular dynamics, and relaxations with a learned potential, and not DFT, 10 runs (111 to 156 atoms): 35 to 134 s each on one shared H100.", "relaxations with a learned potential, and not DFT, 10 runs (111 to 156 atoms): 1 to 3 s each on one shared H100.", "rev-vdW-DF2 relaxation of a slab in our DFT code, 39 runs (108 to 156 atoms): 33 to 597 s each on 16 vCPUs (AMD EPYC, Intel Xeon).", "rev-vdW-DF2 single point on a slab in our DFT code, with a search for lower electronic states, 12 runs (108 to 156 atoms): 26 to 679 s each on 16 vCPUs (AMD EPYC).", "r²SCAN+rVV10 single point on a slab in our DFT code, with a search for lower electronic states, 11 runs (108 to 156 atoms): 154 to 346 s each on 16 vCPUs (AMD EPYC).", "optB88-vdW single point on a slab in our DFT code, with a search for lower electronic states, 11 runs (108 to 156 atoms): 47 to 156 s each on 16 vCPUs (AMD EPYC, Intel Xeon).", "RPBE single point on a slab in our DFT code, with a search for lower electronic states, 11 runs (108 to 156 atoms): 34 to 89 s each on 16 vCPUs (AMD EPYC).", "rev-vdW-DF2 force constants of an adsorbate by finite differences in our DFT code, 10 runs (111 to 156 atoms): 472 to 757 s each on 16 vCPUs (AMD EPYC)."]}